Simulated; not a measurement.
{"formula": "NaC3H2O3N3·H2O", "space_group": "P-1", "property": "effective masses", "method": {"name": "r²SCAN+rVV10 without spin–orbit coupling or phonons, as the bare bands' conductivity masses, averaged over each edge's carriers at 300 K", "program": "The DFT code and BoltzTraP2 26.3.1"}, "notes": ["The layers lie in the ab plane.", "A carrier's mass is the harmonic mean over directions.", "The distance to the next band is the least at one k-point, among the states within 0.1 eV of the edge.", "Values are capped at 50 mₑ. A heavier mass is only rough, and the interpolation's noise can make it far too light.", "Coordinates of k are in the reciprocal axes of the conventional cell.", "The remaining notes are on the crystal's structure and ground state.", "The gap in r²SCAN+rVV10 is typically 20 to 30% too narrow, by our tests."], "caution": "Some of these results are doubtful; see the notes after them.", "structure": {"cell": {"a": 3.474, "b": 9.087, "c": 9.129, "alpha": 91.43, "beta": 100.5, "gamma": 91.44}, "sites": [["Na", "2i", 0.1707, 0.3786, 0.3697], ["C", "2i", 0.1944, 0.9934, 0.3028], ["C", "2i", 0.249, 0.7309, 0.3431], ["C", "2i", 0.3857, 0.8227, 0.1233], ["O", "2i", 0.1244, 0.1184, 0.346], ["O", "2i", 0.2297, 0.6328, 0.4349], ["O", "2i", 0.4002, 0.5825, 0.7946], ["O", "2i", 0.5082, 0.1903, 0.9991], ["N", "2i", 0.1612, 0.8726, 0.3851], ["N", "2i", 0.3093, 0.9644, 0.1711], ["N", "2i", 0.3527, 0.7078, 0.2105], ["H", "2i", 0.0748, 0.8839, 0.4868], ["H", "2i", 0.3633, 0.0516, 0.1059], ["H", "2i", 0.4512, 0.6442, 0.8854], ["H", "2i", 0.5167, 0.5179, 0.1811]], "relaxed_in": "r²SCAN+rVV10", "starting_structure": "a calculated one from the Alexandria database"}, "values": {"electron_mass_mₑ": 6.5, "electron_masses_by_direction_mₑ": {"along a": 2.7, "normal to the ab plane": 12, "along b": "over 50"}, "electron_mass_within_layers_mₑ": 5.3, "electron_density_of_states_mass_mₑ": 7.3, "effective_density_of_conduction_states_at_300_K_per_cm3": 5e+20, "conduction_bottom_at": "zone-boundary point k = (0, 0.5, 0)", "distance_to_the_next_conduction_band_eV": 0.11, "hole_mass_mₑ": 18, "hole_masses_by_direction_mₑ": {"at 9° from [11−1]": 12, "at 10° from the normal to the bc plane": 20, "at 10° from [011]": 31}, "hole_mass_within_layers_mₑ": 20, "hole_density_of_states_mass_mₑ": 18, "effective_density_of_valence_states_at_300_K_per_cm3": 1.9e+21, "valence_top_at": "near k = (0.14, 0.17, −0.03)", "distance_to_the_next_valence_band_eV": 0.01}, "ground_state": {"method": "r²SCAN+rVV10", "program": "dft", "energy_above_hull_meV_per_atom": 5, "magnetic_order": "none"}, "notes_on_the_results": {"notes": ["Electrons, whose edge lies at the zone-boundary point k = (0, 0.5, 0): 2.72 mₑ along a, 12.2 normal to the ab plane and 100 along b, with a harmonic mean of 6.53. Within the layers the mass runs from 2.72 mₑ along a to 100 along b, with a harmonic mean of 5.30, or 5.16 with the heavier counted as 50. Their density-of-states mass, with all bands and valleys, is 7.30 mₑ. At the edge's own wavevector, the next band lies 0.25 eV higher. Among the states within 0.1 eV of the edge, that vertical distance falls to about 0.11 eV.", "HSE06 puts the valence top at zone-boundary point k = (0, 0.5, 0), so the holes' masses may differ from these."], "on_the_method": {"known_error": "We have no test on bands as narrow as its electrons' and holes', whose masses depend strongly on the functional, and whose real carriers often hop as small polarons."}}, "run_times": {"this_property": ["r²SCAN+rVV10 single point with band energies, 5 runs (30 atoms, 40 k-points): from 4 s (bands at 2 k-points) to 31 s (bands at 320 k-points) on 16 vCPUs (Intel Xeon), summing to 82 s.", "BoltzTraP2, band interpolation and Boltzmann transport (30 atoms, 10 bands, 367 irreducible k-points): 6 s on 4 vCPUs (AMD EPYC).", "Together these used 22 vCPU-minutes."]}}